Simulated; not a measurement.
{"formula": "Ca3LaP3", "space_group": "P2_13", "property": "band gap under pressure", "method": {"name": "r²SCAN, from cells of slightly less and more volume with the shape and atoms relaxed, at 0 K", "program": "dft", "known_error": "In our tests of r²SCAN on nine mostly stiff crystals without moments, the gap's dE/d ln V was on average 1.0 eV from the measured one and its dE/dP 7 meV per GPa, though a soft crystal's error per GPa can be many times that."}, "notes": ["The remaining notes are on the crystal's structure and ground state.", "The gap in r²SCAN is typically 20 to 30% too narrow, by our tests."], "values": {"gap_slope_with_pressure_meV_per_GPa": -31.5, "gap_slope_with_log_volume_eV": 1.71, "least_direct_gap_slope_with_log_volume_eV": 1.71, "hydrostatic_bulk_modulus_GPa": 54.4}, "structure": {"cell": {"a": 8.844}, "sites": [["Ca", "4a", 0.0648, 0.0648, 0.0648], ["Ca", "4a", 0.5688, 0.5688, 0.5688], ["Ca", "4a", 0.8123, 0.8123, 0.8123], ["La", "4a", 0.3151, 0.3151, 0.3151], ["P", "12b", 0.0002, 0.2501, 0.3761]], "relaxed_in": "r²SCAN", "starting_structure": "a calculated one from the Alexandria database"}, "ground_state": {"method": "r²SCAN", "program": "dft", "energy_above_hull_meV_per_atom": 0, "band_gap_eV": 1.56, "magnetic_order": "none"}, "notes_on_the_results": {"notes": ["With 2% less and more volume (steps of 0.02 in ln V), and the shape and atoms relaxed, the pressure changes by +1.14 and −1.03 GPa, which is a bulk modulus of 54.4 GPa.", "The r²SCAN gap changes by −34 meV when squeezed and by +34 meV when stretched, so dE/d ln V is 1.71 eV and dE/dP is −31.5 meV per GPa.", "The gap stays direct, so the least direct gap has nearly the same slope."]}, "run_times": {"this_property": ["r²SCAN relaxation in a fixed cell, 3 runs (28 atoms, 54 k-points): from 22 s (2 steps) to 43 s (4 steps) on 16 vCPUs (AMD EPYC), summing to 94 s.", "r²SCAN single point with band energies, 3 runs (28 atoms, 3×3×3 k-mesh, bands at 6 k-points): 29 to 33 s each on 4 vCPUs (AMD EPYC), summing to 94 s.", "Together these used 31 vCPU-minutes."]}}